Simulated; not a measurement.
{"material": "amorphous Zr₀.₉Al₀.₁O₁.₉₅ on 4H-SiC", "family": "amorphous insulators on GaN and silicon carbide", "design": {"channel": "4H-SiC", "host": "Zr", "guest": "Al", "share": 0.1, "nitrogen": 0}, "what": "one cell of amorphous Zr₀.₉Al₀.₁O₁.₉₅", "formula": "Al4Zr31O68", "method": "Quenched from the melt with the learned potential PET-MAD, which also gave the vibrations, and relaxed with its cell in r²SCAN (our DFT code). The gap with vibrations is from one snapshot, so its difference from the gap at rest is noisy. A gap is at Γ. It passes over one filled level for every 20 anions, and up to as many empty ones that are spread over fewer than ten atoms. The optical permittivity is from r²SCAN in VASP.", "check_against_measurements": {"summary": "Barriers for holes were compared with 18 photoemission values from three groups, mostly of simple oxides on GaN. A change of insulator within one group's values was 0.63 eV off, against 1.03 eV for predicting no change, but among the metal oxides alone it was hardly better than predicting no change. Barriers for electrons failed the same check (1.6 eV off, no better than no change), and oxynitrides, the interface's own dipole and the other properties are unchecked.", "properties": {"barrier for holes": {"bar": "missed, with an error in a change of 0.63 eV, where 0.5 was allowed and predicting no change gives 1.03", "least_change_taken_as_resolved": "0.65 eV"}}, "failed": {"barrier for electrons": "an error in a change of 1.63 eV, against a bar of 0.50 and 1.60 for predicting no change"}}, "known_limit": "Against 12 measured cases on GaN and SiC, ten of this method's conduction edges were within about 0.8 eV, as often high as low. MgO's was about 3 eV too low, and that of an oxide of Al and Ti 1.5 eV too high. So a change in the barrier for electrons between insulators was no better than predicting none.", "caveats": ["By our own rule, a cell is partly crystallised if its cations' strongest Bragg peak is over half a perfect crystal's. Glassy ones have 0.15 to 0.4 of it, and some lie between.", "The hybrid's gaps of these glasses can miss those of real films by about 2 eV either way. Silica's is 9.9 eV against a measured 8.9 (Afanas'ev and Stesmans, 2000), and MgO's barriers on GaN are 2.3 eV for holes and 0.1 for electrons, against a measured 1.2 and 2.8 (Supardan and colleagues, 2019)."], "quench_ps": 14.1, "partly_crystallised": false, "density_g_cm3": 5.006, "optical_permittivity_zz": 4.252, "gap_ev": {"r2scan": 4.137, "hse06": 5.227, "dielectric_dependent_pbe0": 5.854, "dielectric_dependent_pbe0_with_vibrations": 5.623}, "cations": {"Al": {"anions_around": 4.5, "median_bond_angstrom": 1.785}, "Zr": {"anions_around": 6.484, "median_bond_angstrom": 2.133}}, "largest_force_left_ev_angstrom": 0.054, "structure_from_learned_potential": {"lattice_angstrom": [[11.027, 0.0, 0.0], [0.0, 11.027, 0.0], [0.0, 0.0, 11.027]], "sites_fractional": [["O", 0.5336, 0.9528, 0.2401], ["O", 0.8293, 0.7096, 0.6148], ["O", 0.5293, 0.8066, 0.5454], ["O", 0.6672, 0.2823, 0.5589], ["Zr", 0.2896, 0.4983, 0.0383], ["Zr", 0.4747, 0.9366, 0.4164], ["O", 0.0497, 0.7834, 0.6882], ["Zr", 0.0025, 0.1489, 0.3375], ["O", 0.6808, 0.247, 0.2716], ["O", 0.3087, 0.1641, 0.6463], ["Zr", 0.0451, 0.1193, 0.7103], ["O", 0.8784, 0.129, 0.1915], ["Zr", 0.1354, 0.4039, 0.2581], ["O", 0.0018, 0.9266, 0.0959], ["O", 0.3032, 0.5073, 0.2294], ["Zr", 0.5245, 0.6376, 0.4474], ["Zr", 0.5915, 0.03, 0.9163], ["Zr", 0.5342, 0.3381, 0.9135], ["O", 0.7152, 0.9468, 0.6739], ["Zr", 0.5415, 0.3698, 0.2076], ["O", 0.3102, 0.4305, 0.6287], ["Zr", 0.2544, 0.6814, 0.3095], ["O", 0.9758, 0.0027, 0.8404], ["Al", 0.2175, 0.4999, 0.5107], ["O", 0.3165, 0.0124, 0.4356], ["O", 0.3407, 0.3447, 0.9273], ["O", 0.1154, 0.5673, 0.3775], ["O", 0.2597, 0.8614, 0.8805], ["O", 0.1685, 0.2042, 0.2822], ["O", 0.653, 0.3091, 0.0535], ["Zr", 0.2819, 0.3044, 0.757], ["O", 0.333, 0.7367, 0.1231], ["O", 0.6271, 0.6875, 0.3042], ["Zr", 0.8838, 0.0281, 0.0083], ["O", 0.0873, 0.5427, 0.6018], ["O", 0.9706, 0.8028, 0.445], ["O", 0.0992, 0.5387, 0.1099], ["O", 0.124, 0.772, 0.2183], ["O", 0.5804, 0.5472, 0.602], ["O", 0.214, 0.7808, 0.4645], ["Zr", 0.2682, 0.1914, 0.4556], ["Zr", 0.7407, 0.5742, 0.6991], ["Zr", 0.1075, 0.9137, 0.5073], ["Al", 0.7473, 0.6219, 0.2117], ["O", 0.575, 0.4479, 0.3896], ["O", 0.4212, 0.7719, 0.3378], ["O", 0.0911, 0.1322, 0.5138], ["Zr", 0.8248, 0.3075, 0.1313], ["O", 0.4767, 0.4609, 0.0603], ["Zr", 0.7551, 0.3613, 0.4113], ["Zr", 0.1688, 0.7041, 0.8111], ["O", 0.8194, 0.499, 0.5074], ["O", 0.49, 0.9535, 0.7625], ["O", 0.4305, 0.2659, 0.4428], ["O", 0.0709, 0.7456, 0.9531], ["O", 0.2987, 0.602, 0.8906], ["O", 0.2055, 0.1437, 0.8633], ["O", 0.6248, 0.6515, 0.0889], ["Zr", 0.5087, 0.7787, 0.1623], ["Zr", 0.7584, 0.108, 0.5826], ["O", 0.4757, 0.3101, 0.7382], ["O", 0.6971, 0.056, 0.0664], ["O", 0.354, 0.5761, 0.4556], ["Al", 0.0314, 0.4535, 0.7197], ["O", 0.192, 0.3352, 0.0915], ["O", 0.6286, 0.7231, 0.7772], ["O", 0.8687, 0.1962, 0.7077], ["O", 0.8464, 0.6995, 0.0945], ["Zr", 0.2949, 0.1851, 0.0601], ["Zr", 0.7038, 0.7393, 0.9498], ["O", 0.4281, 0.2357, 0.1716], ["O", 0.6635, 0.4424, 0.8334], ["O", 0.0933, 0.3076, 0.7248], ["O", 0.8454, 0.1847, 0.4398], ["O", 0.0736, 0.5381, 0.846], ["O", 0.6283, 0.0405, 0.4451], ["Zr", 0.9458, 0.8217, 0.2581], ["O", 0.7781, 0.9046, 0.9041], ["O", 0.8774, 0.6484, 0.3116], ["Zr", 0.4969, 0.3738, 0.568], ["O", 0.8745, 0.4432, 0.7297], ["Zr", 0.9522, 0.6287, 0.4806], ["O", 0.2519, 0.0162, 0.0986], ["O", 0.6616, 0.1888, 0.8436], ["O", 0.8697, 0.4313, 0.9956], ["O", 0.0424, 0.9758, 0.3363], ["O", 0.8412, 0.6628, 0.8503], ["Zr", 0.8873, 0.8591, 0.7326], ["Zr", 0.1822, 0.8578, 0.0634], ["Zr", 0.9678, 0.5872, 0.9955], ["Zr", 0.3107, 0.0129, 0.7879], ["O", 0.9516, 0.3433, 0.2773], ["Al", 0.5874, 0.8494, 0.6876], ["O", 0.438, 0.1227, 0.9374], ["O", 0.79, 0.9102, 0.2643], ["O", 0.1754, 0.9778, 0.6747], ["O", 0.5577, 0.8603, 0.0011], ["O", 0.8926, 0.2088, 0.9721], ["Zr", 0.6928, 0.056, 0.2564], ["O", 0.7395, 0.4598, 0.2255], ["Zr", 0.8054, 0.3116, 0.8435], ["O", 0.9312, 0.9921, 0.6055], ["O", 0.1895, 0.3629, 0.4343]]}, "structure_after_r2scan": {"lattice_angstrom": [[10.987, 0.201, -0.058], [0.201, 11.037, -0.017], [-0.058, -0.017, 11.01]], "sites_fractional": [["O", 0.533, 0.9522, 0.238], ["O", 0.8278, 0.713, 0.6167], ["O", 0.5383, 0.8071, 0.542], ["O", 0.664, 0.2863, 0.559], ["Zr", 0.2841, 0.4935, 0.0377], ["Zr", 0.4811, 0.9365, 0.4135], ["O", 0.0515, 0.7845, 0.6868], ["Zr", 0.0047, 0.1501, 0.3387], ["O", 0.68, 0.2503, 0.2732], ["O", 0.3175, 0.1574, 0.6499], ["Zr", 0.0458, 0.1199, 0.7129], ["O", 0.8763, 0.1295, 0.1924], ["Zr", 0.1362, 0.4015, 0.2594], ["O", 0.0008, 0.9225, 0.0948], ["O", 0.3069, 0.4991, 0.2314], ["Zr", 0.5266, 0.6389, 0.4453], ["Zr", 0.5927, 0.0314, 0.9085], ["Zr", 0.5364, 0.3534, 0.9121], ["O", 0.7128, 0.9543, 0.6785], ["Zr", 0.536, 0.3715, 0.2089], ["O", 0.302, 0.4281, 0.6307], ["Zr", 0.256, 0.6783, 0.3101], ["O", 0.9753, 0.0022, 0.8425], ["Al", 0.2135, 0.4996, 0.5103], ["O", 0.3227, 0.0144, 0.4313], ["O", 0.3419, 0.3373, 0.9312], ["O", 0.1184, 0.5689, 0.379], ["O", 0.2578, 0.852, 0.8789], ["O", 0.1719, 0.2006, 0.2847], ["O", 0.654, 0.3172, 0.0543], ["Zr", 0.2852, 0.2974, 0.7585], ["O", 0.3326, 0.7334, 0.1223], ["O", 0.6291, 0.691, 0.3036], ["Zr", 0.8816, 0.0282, 0.0097], ["O", 0.0827, 0.5439, 0.6029], ["O", 0.9663, 0.8047, 0.446], ["O", 0.1013, 0.5394, 0.1127], ["O", 0.1246, 0.7701, 0.2182], ["O", 0.5805, 0.5506, 0.6025], ["O", 0.214, 0.7812, 0.4627], ["Zr", 0.2696, 0.1898, 0.4615], ["Zr", 0.742, 0.5765, 0.6981], ["Zr", 0.1035, 0.9125, 0.5102], ["Al", 0.7491, 0.6219, 0.2119], ["O", 0.572, 0.4507, 0.3885], ["O", 0.4204, 0.7709, 0.3377], ["O", 0.0924, 0.13, 0.5146], ["Zr", 0.8251, 0.3103, 0.1331], ["O", 0.4735, 0.4658, 0.0603], ["Zr", 0.7537, 0.3641, 0.4135], ["Zr", 0.1712, 0.6968, 0.81], ["O", 0.8176, 0.5027, 0.5086], ["O", 0.4883, 0.9493, 0.7598], ["O", 0.4261, 0.2714, 0.4439], ["O", 0.0723, 0.7395, 0.9516], ["O", 0.3036, 0.5947, 0.8899], ["O", 0.2001, 0.1439, 0.8596], ["O", 0.6264, 0.6513, 0.087], ["Zr", 0.5074, 0.779, 0.1592], ["Zr", 0.7564, 0.1127, 0.5799], ["O", 0.4752, 0.3212, 0.7381], ["O", 0.6921, 0.0622, 0.0621], ["O", 0.3573, 0.5699, 0.4619], ["Al", 0.0325, 0.4513, 0.7193], ["O", 0.1899, 0.3313, 0.0917], ["O", 0.631, 0.7261, 0.7768], ["O", 0.8659, 0.1963, 0.711], ["O", 0.8474, 0.6971, 0.0944], ["Zr", 0.2966, 0.1804, 0.0611], ["Zr", 0.7054, 0.7405, 0.9509], ["O", 0.4335, 0.2331, 0.1676], ["O", 0.6647, 0.4518, 0.8341], ["O", 0.0953, 0.3048, 0.7176], ["O", 0.8486, 0.1911, 0.4436], ["O", 0.0805, 0.5294, 0.8479], ["O", 0.6333, 0.0419, 0.4407], ["Zr", 0.9459, 0.8207, 0.2581], ["O", 0.7793, 0.9044, 0.9047], ["O", 0.879, 0.6493, 0.3114], ["Zr", 0.4875, 0.3852, 0.5659], ["O", 0.8761, 0.4418, 0.7327], ["Zr", 0.9485, 0.632, 0.4828], ["O", 0.2485, 0.0124, 0.0917], ["O", 0.6561, 0.1966, 0.8484], ["O", 0.8718, 0.4314, 0.9982], ["O", 0.039, 0.9747, 0.3371], ["O", 0.8449, 0.661, 0.8512], ["Zr", 0.8893, 0.8638, 0.7348], ["Zr", 0.1808, 0.8534, 0.0616], ["Zr", 0.9685, 0.5844, 0.9934], ["Zr", 0.3099, 0.0048, 0.7944], ["O", 0.9545, 0.3424, 0.2763], ["Al", 0.5919, 0.8511, 0.6846], ["O", 0.4289, 0.1064, 0.9331], ["O", 0.7882, 0.9112, 0.2501], ["O", 0.176, 0.9768, 0.6753], ["O", 0.5609, 0.8637, 0.0019], ["O", 0.8917, 0.2084, 0.974], ["Zr", 0.6885, 0.0592, 0.2499], ["O", 0.7403, 0.4617, 0.2305], ["Zr", 0.8049, 0.3129, 0.8451], ["O", 0.9296, 0.9937, 0.6069], ["O", 0.183, 0.3611, 0.4373]]}, "run_times": ["r²SCAN and HSE06 on the channel's crystal in our DFT code (8 atoms): 8 s on 16 vCPUs (Intel Xeon).", "melt, quench and vibrations of the glass with PET-MAD, 6 runs (103 atoms): 2,084 to 2,220 s each on 4 vCPUs (AMD EPYC).", "r²SCAN relaxation of the glass in our DFT code, 6 runs (103 atoms): 127 to 911 s each on 16 vCPUs (AMD EPYC, Intel Xeon).", "levels of the glass in our DFT code, once with HSE06 and twice with dielectric-dependent PBE0, 6 runs (103 atoms): 203 to 425 s each on 16 vCPUs (AMD EPYC, Intel Xeon).", "melt and quench of the insulator on the channel with PET-MAD, 10 runs (283 atoms): 1,356 to 1,946 s each on 16 vCPUs (AMD EPYC).", "r²SCAN relaxation of the stack in our DFT code, 10 runs (379 atoms): 182 to 670 s each on 16 vCPUs (AMD EPYC, Intel Xeon)."]}